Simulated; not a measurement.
{"formula": "Ba2YNbO6", "space_group": "I4/m", "property": "band gap", "method": {"name": "HSE06, without phonons or spin–orbit coupling, but for the values that name the coupling", "program": "dft"}, "notes": ["HSE06's band edges were sought on its k-mesh, at points where the ground state's bands lie at or near their edges, and where its own levels pointed to a narrower gap. So a place that symmetry doesn't fix is usually taken from those bands, and is only rough.", "Coordinates of k are in the reciprocal axes of the conventional cell."], "structure": {"cell": {"a": 5.964, "c": 8.486}, "sites": [["Ba", "4d", 0, 0.5, 0.25], ["Y", "2a", 0, 0, 0], ["Nb", "2b", 0, 0, 0.5], ["O", "4e", 0, 0, 0.2643], ["O", "8h", 0.2375, 0.2917, 0]], "relaxed_in": "r²SCAN", "starting_structure": "a guess, made by putting other elements into another crystal's structure, and relaxing or resizing it with learned potentials"}, "values": {"band_gap_eV": 4.6, "gap_type": "direct", "valence_top_at": "near k = (0.25, 0.25, 0)", "conduction_bottom_at": "near k = (0.25, 0.25, 0)", "least_direct_gap_eV": 4.6, "band_gap_with_spin_orbit_eV": 4.6}, "measured": ["Measured on Ba2YNbO6 (Fm-3m): band gap 3.8 eV (powder, diffuse reflectance)."], "ground_state": {"method": "r²SCAN", "program": "dft", "energy_above_hull_meV_per_atom": 0, "band_gap_eV": 3.6, "magnetic_order": "none"}, "notes_on_the_results": {"notes": ["The valence bands are as high at the zone-boundary point k = (0, 0, 1), to within 0.01 eV.", "The conduction bands are as low at Γ, to within 0.01 eV.", "Spin–orbit coupling doesn't change the gap in r²SCAN on this structure, and so is taken not to change HSE06's."], "on_the_method": {"known_error": "In our tests on 35 oxides of early transition metals to which it gave over 4 eV, HSE06's gap was always wider than the measured one, mostly an edge of absorption, by 1.0 eV on average."}}, "run_times": {"this_property": ["HSE06 single point with band energies (10 atoms, 4×4×4 k-mesh, bands at 3 k-points): 16 s on 16 vCPUs (AMD EPYC).", "r²SCAN+SOC single point with band energies (10 atoms, 4×4×4 k-mesh, with a search for the band edges over many further k-points): 9 s on 16 vCPUs (AMD EPYC).", "Together these used 6.7 vCPU-minutes.", "Of these, the runs added for a study of the band edges with spin–orbit coupling (methods run: r²SCAN+SOC) used 2.4 vCPU-minutes.", "A calculation may also rest on runs that weren't added for it."]}}